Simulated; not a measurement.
{"formula": "Cs2CuCl3", "space_group": "C2/c", "property": "refractive index and optical absorption", "method": {"name": "r²SCAN+rVV10 by independent particles, moved to HSE06's gap, without excitons, local fields, phonons or spin–orbit coupling", "program": "dft", "known_error": "In our tests on 54 crystals with direct gaps over 1.2 eV, it missed the refractive index measured below the gap by 3% on average, while Abbe numbers were about a quarter too high, and absorption near the edge was often only half the measured."}, "notes": ["The onsets rest on HSE06's gap, which is too narrow in such halides, and leave out excitons, which lower a real edge and so take back part of that error. In our tests on five, that gap lay from 1.5 eV under the measured edge of absorption to 0.3 above it.", "The remaining notes are on the crystal's structure and ground state.", "r²SCAN binds monovalent Cu in halides too weakly against divalent Cu and the metal, by 0.3 to 0.5 eV for each Cu atom in our tests against measurement. So it makes the real CuCl, CuBr and CuI unstable, and halides with less Cu too stable.", "r²SCAN+rVV10 puts Cu's and Ag's filled d levels too high, so such a compound's gap is typically 1 to 2 eV too narrow, and can close."], "caution": "Some of these results are doubtful; see the notes after them.", "values": {"refractive_index_at_long_wavelengths": 1.69, "electronic_permittivity": 2.85, "refractive_index_at_589_nm": 1.71, "refractive_index_at_589_nm_by_polarisation": {"at 16° from a": 1.68, "at 41° from c": 1.73, "along b": 1.73}, "birefringence_at_long_wavelengths": 0.047, "birefringence_at_589_nm": 0.051, "abbe_number": 41, "onset_of_direct_absorption_at_1_per_μm_eV": 4.49, "onset_above_band_gap_eV": 0.14, "onset_of_direct_absorption_at_10_per_μm_eV": 5.84, "direct_absorption_at_589_nm_per_μm": 0, "efficiency_of_an_ideal_solar_cell_0.5_μm_thick_by_direct_absorption_percent": 0.0}, "structure": {"cell": {"a": 11.016, "b": 8.253, "c": 9.224, "beta": 115.12}, "sites": [["Cs", "8f", 0.152, 0.2001, 0.1608], ["Cu", "4e", 0, 0.5848, 0.25], ["Cl", "4e", 0, 0.8552, 0.25], ["Cl", "8f", 0.1487, 0.4465, 0.4561]], "relaxed_in": "r²SCAN+rVV10", "starting_structure": "a calculated one from the Alexandria database"}, "ground_state": {"method": "r²SCAN+rVV10", "program": "dft", "energy_above_hull_meV_per_atom": 17, "magnetic_order": "none"}, "notes_on_the_results": {"notes": ["Every transition is moved up by 1.33 eV, which makes the least direct gap 4.35 eV, as in HSE06. That is also its band gap.", "The transition across r²SCAN+rVV10's least direct gap, at Γ, is weak: its Kane energy 2|p|²/m is 0.68 eV, as a mean over polarisations. That is summed over the 2 transitions within about 0.03 eV of the lowest. The first transition at that point whose mean Kane energy is 1 eV or more lies 2.58 eV higher.", "Some polarisation reaches 1 per μm at 4.41 eV, and at 5.46 eV all of them do, a spread of 1.05 eV. The first polarisation lies along b and the last at 20° from a, 90° apart.", "Up to 11 eV, the mean ε₂, smoothed by 0.1 eV, has peaks of 1.4 at 6.1 eV and 4.1 at 9.6 eV.", "Spin–orbit coupling, which is left out, narrows the band gap by 0.06 eV, and may move the onsets by as much."]}, "run_times": {"this_property": ["HSE06 single point with band energies (12 atoms, 16 k-points, bands at 3 k-points): 22 s on 16 vCPUs (Intel Xeon).", "r²SCAN+rVV10 single point with independent-particle optics (12 atoms, 48 k-points, 125 bands, k·p interpolation between the k-points): 43 s on 4 vCPUs (Intel Xeon).", "r²SCAN+rVV10 single point with independent-particle optics (12 atoms, 48 k-points, 1 k-point for the optics, 28 empty bands): 47 s on 4 vCPUs (Intel Xeon).", "Together these used 12 vCPU-minutes."]}}